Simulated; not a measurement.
{"film": "amorphous InGaZnO₄ of low density (4.75 g/cm³)", "defect": "one added O", "series": "Added O atoms in amorphous InGaZnO₄ of low density (4.75 g/cm³), from site to site", "method": "Plane-wave PAW DFT in our DFT code, at the one k-point (¼, ¼, ¼) and at the film's own fixed lattice. r²SCAN found the structures, with the middle of a smooth cutoff at 330 eV in the searches and then at 540 eV. HSE06, DD-PBE0 and HISS are single points at those structures, at 510 eV. DD-PBE0 has 1/ε∞ = 0.337 of exact exchange, by the film's calculated ε∞, and HISS is a double range-separated hybrid. An even number of electrons was relaxed without spin, and then tested for a lower magnetic state in r²SCAN, but in the hybrids only at a peroxide's saddles with a narrow gap. \"HSE06, relaxed\" is no single point, but has each structure converged again in HSE06. At each charge DFT relaxed starting structures about the site. Where a first round of those gave a form of the wanted sort, with an even number of electrons, a learned potential proposed more. The lowest form of that sort was taken, which needn't be the lowest in the cell. Where hops were searched, it then settled, step by step, into any lower minimum that it reaches with its charge kept, either over less than 0.2 eV or, if that minimum is no hop away, by a way no higher than its lowest hop. The film wasn't annealed about it. At −2 the added O is an oxide ion like the rest, and is taken to be the one that is left over when all O are matched to the perfect film's sites by the least movement. At 0 two O are bonded, as a peroxide. The first starts lay within about 3.5 Å of the chosen O, and were followed wherever they relaxed to. The charge −1, which has one hole within 4.2 Å of the added O, was searched from their forms. A single hole counts as trapped if two atoms have at least 0.45 of its spin in r²SCAN, by Hirshfeld's moments. r²SCAN tends to spread a hole, and to distort the film too little about it. It may find none where a hybrid would, and the hybrids' single points may bind one too weakly. That, or a missed form, would make the correlation energy U too low. So a hole was also relaxed in HSE06 directly, with the metals pushed back from one O near the defect, and the spin set there. It began from r²SCAN's lowest minimum, or from the form with no hole, and r²SCAN's starts may include its result. In \"HSE06, relaxed\", levels and comparisons between sites take the lower of the two forms, unless that hole went over 4.2 Å away. Where it's over 0.1 eV the lower, those comparisons leave out the other methods' values that involve this charge, as a film's means always do. They leave out those values in every method where HSE06's hole didn't stay at the defect, and r²SCAN's lies over 0.2 eV above one that spread or went elsewhere. A formation energy has the Fermi level at the same method's conduction edge, counts O from ½O₂ at rest, and has Kumagai and Oba's correction for a charge's images. A level (q/q′) is the Fermi level at which those charges' lowest forms tie. Unless they say otherwise, levels are counted from the same method's conduction edge in the perfect cell, with its atoms at rest, so a positive one is in the band. The valence edge is that cell's highest filled level, and a level under it means that the holes would rather be in the band. Two charges' forms may lie at different places, and what is calculated from both then includes the energy of that move. The edges are from a 2×2×2 mesh through Γ. Electrons that spread over more than a quarter of the atoms are the band's, and give no value. Atoms' charges and spins, lengths and harmonic wavenumbers are r²SCAN's, the last with all but the defect's own atoms held. A free energy adds the ideal gases, those atoms' modes and an O₂'s spin states, less the chosen O's three modes for each O of the film that those atoms include or replace, and no other change in the film's vibrations or edges. To see whether the glass itself had relaxed, each of r²SCAN's forms was undone and relaxed, which can miss a gain. A form one hop away wasn't, and may include one. It's the end of a hop that was recorded, and others may end lower. In, Ga and Zn count as bonded to O, F or N within 2.65, 2.35 and 2.5 Å, and to Cl within 0.35 more. Two anions are bonded within 2.1 Å, or 2.3 with Cl. A metal's count of O leaves out an added O₂. Its bond to O is broken or made if it passes that length by 0.15 Å on both sides. Coordinates are in Å from the middle of the defect's anions, or from the O that has most of a lone hole, as are a form's distances to the chosen site and to other forms. The film's change leaves out any atom that is added or taken out, with its bonds.", "film's_making": "The film is modelled by 8 cubic, periodic and stoichiometric cells of 168 atoms, with no surface and no hydrogen of their own. A learned potential cooled each from a melt, at 10 K/ps from 1,900 to 700 K, in a swollen box that it then released, which left it less dense, with wider voids. r²SCAN relaxed the cells to zero pressure, though a cube keeps a shear stress of about 1 GPa, and aged them: it put a vacancy (neutral, and +2) or a proton at each O, or a hydride beside each metal atom, relaxed, undid that and relaxed again, and kept any form that was over 0.04 eV lower with no O–O or metal–metal bond. A wider search can still find lower ones. A sputtered or ALD film isn't made so, and its structure may differ.", "known_errors": "At 30 sites of ten such defects in three compositions, r²SCAN's search was repeated with up to twice the starts and other random shakes. Of their 55 forms, 51 kept their energy within 0.05 eV. The other four differed by 0.3 to 0.5 eV (20 to 35% of r²SCAN's mean gap), two each way, so a search can miss a lower form. In cells four times as large, relaxed again in r²SCAN at the lower cutoff and with no new search, 55 formation energies moved by 0.13 eV, and 39 levels by 0.12 (root mean squares; both about 9% of that gap). Those of charged added O, of two holes and of two trapped electrons moved by up to 0.5. At the same structures, 16 r²SCAN levels differed in VASP by 0.04 eV, and 47 formation energies by 0.08 (root mean squares; 3 and 6% of that gap). From each method's conduction edge, 27 two-electron levels of added O, and of N, F or Cl in an O's place, lay on average 0.60 eV higher in r²SCAN than in the RPA with G₀W₀'s edge, and 0.42 higher in HSE06 (20 and 14% of G₀W₀'s gap). DD-PBE0's and HISS's differed from the RPA's by 2 and 4% of it (root mean squares).", "lab_check": "No energy or level of this defect in an amorphous film was compared with a measurement, so those and their trends with composition are unchecked. We found no sound measured energy of a peroxide of In, Ga or Zn. In crystals, the enthalpies of making Li₂O₂, SrO₂ and BaO₂ from their metals' oxides and O₂ were compared with measured ones, at 298 K and with r²SCAN's harmonic modes. HSE06's were too high by 0.29 eV for each added O (a root mean square; 49% of their size), which misses our bar of 0.2 eV, DD-PBE0's by 49%, HISS's by 41% and r²SCAN's by 27%. HSE06's changes between metals were off by 17% of the measured changes, within our bar of 50%. HSE06's gap of amorphous InGaZnO₄ is 21% under measured ones, and DD-PBE0's and HISS's are 8 to 9% over.", "cell": {"atoms": "In24 Ga24 Zn24 O96", "side_Å": 13.84, "film's_density_g/cm³": 4.75}, "site": "cell 6, site 102, an O that was chosen at random, apart from its cell's others", "cell's_gap_eV": {"r²SCAN": 1.45, "HSE06": 2.57, "DD-PBE0": 4.1, "HISS": 3.4, "HSE06, relaxed": 2.64}, "calculated_static_permittivity_in_the_correction": 8.0, "charges": [{"charge": "0", "starting_structures": "45", "it_is": "a peroxide ion", "bonds": ["O–O at 1.481 Å"], "its_anions": [{"atom": "O", "its_metals_(and_how_many_O_each_has)": "Ga at 1.86 Å (4 O)", "Bader_charge_e": -0.71}, {"atom": "O", "its_metals_(and_how_many_O_each_has)": "Zn at 1.97 Å (4 O), In at 2.14 Å (5 O)", "Bader_charge_e": -0.72}], "from_the_chosen_site_Å": 3.13, "film's_change": {"furthest_move": "O by 0.48 Å", "bonds_broken": "1 Ga–O"}, "atoms_within_3.5_Å_xyz": "O -0.54 -0.32 0.39; O 0.54 0.32 -0.39; Ga 0.11 -2.03 0.68; Zn -0.04 0.35 -2.27; In 0.92 2.20 0.58; O -1.77 -0.61 -2.15; O -2.12 1.99 -0.44; O 1.66 -1.87 1.69; O 0.81 -2.86 -0.76; Ga -2.95 -0.52 -0.67; O -0.25 2.09 2.25; In -2.20 1.58 1.66; O 2.72 1.31 1.31; O -3.10 -0.26 1.13; O 2.41 2.08 -1.18; O -1.43 -2.76 1.43; Ga 3.34 0.74 -0.41", "its_own_atoms'_wavenumbers_cm⁻¹": [872, 550, 514, 343, 268, 224], "formation_energy_eV": {"r²SCAN": 0.76, "HSE06": 0.89, "DD-PBE0": 0.9, "HISS": 0.85, "HSE06, relaxed": 0.87}, "to_add_for_a_free_energy_eV": {"against": "0.2 bar of O₂"}}, {"charge": "−1", "starting_structures": "8", "its_anions": [{"atom": "O", "its_metals_(and_how_many_O_each_has)": "Ga at 1.94 Å (5 O), In at 2.25 Å (6 O), In at 2.26 Å (6 O), Zn at 2.47 Å (5 O)", "Bader_charge_e": -1.01, "spin": 0.53}], "atoms_with_at_least_0.1_of_the_hole's_spin": [{"atom": "O", "its_metals_(and_how_many_O_each_has)": "Ga at 1.94 Å (5 O), In at 2.25 Å (6 O), In at 2.26 Å (6 O), Zn at 2.47 Å (5 O)", "Bader_charge_e": -1.01, "spin": 0.53, "is_the_defect's_own_atom": true}, {"atom": "O", "its_metals_(and_how_many_O_each_has)": "Ga at 1.92 Å (5 O), Zn at 1.98 Å (4 O), In at 2.19 Å (6 O), Zn at 2.21 Å (5 O)", "Bader_charge_e": -1.16, "spin": 0.26, "from_the_first_Å": 2.34, "is_the_defect's_own_atom": false}], "from_the_chosen_site_Å": 7.71, "film's_change": {"furthest_move": "O by 0.79 Å", "move_over_0.5_Å": "1 O", "bonds_made": "1 Zn–O"}, "atoms_within_3.5_Å_xyz": "O 0.00 0.00 0.00; Ga -0.77 -1.25 -1.28; In -1.55 -0.06 1.63; In 1.66 0.47 1.45; O -1.30 -1.90 0.45; Zn 1.47 0.72 -1.86; Ga -1.78 1.64 -1.13; O -0.11 2.01 -1.78; O 0.62 -0.94 -2.46; O -1.91 1.83 0.77; O -2.27 -0.09 -1.62; O 2.73 0.46 -0.31; O 0.13 0.22 2.86; O 1.20 2.61 0.80; O 1.87 -1.71 1.94; Ga 0.68 3.32 -0.79", "formation_energy_eV": {"r²SCAN": 0.02, "HSE06": 0.32, "DD-PBE0": -0.27, "HISS": 0.04, "HSE06, relaxed": 0.27}, "of_which_the_images'_correction_in_r²SCAN_eV": 0.16, "the_hole_as_it_relaxed_in_HSE06_directly,_with_that_method's_lengths_and_spins": {"its_anions": [{"atom": "O", "its_metals_(and_how_many_O_each_has)": "Ga at 1.96 Å (5 O), In at 2.25 Å (6 O), In at 2.26 Å (6 O)", "spin": 0.63}], "atoms_with_at_least_0.1_of_the_hole's_spin": [{"atom": "O", "its_metals_(and_how_many_O_each_has)": "Ga at 1.96 Å (5 O), In at 2.25 Å (6 O), In at 2.26 Å (6 O)", "spin": 0.63, "is_the_defect's_own_atom": true}, {"atom": "O", "its_metals_(and_how_many_O_each_has)": "Ga at 1.91 Å (5 O), Zn at 1.99 Å (4 O), In at 2.17 Å (6 O), Zn at 2.29 Å (5 O)", "spin": 0.26, "from_the_first_Å": 2.28, "is_the_defect's_own_atom": false}], "from_the_chosen_site_Å": 7.7, "from_the_other_charges'_forms_Å": {"0": 4.8, "−2": 0.1}, "film's_change": {"furthest_move": "O by 0.73 Å", "move_over_0.5_Å": "1 O", "bonds_made": "1 Zn–O"}, "formation_energy_eV": {"HSE06, relaxed": 0.27}}}, {"charge": "−2", "starting_structures": "39", "it_is": "an oxide ion", "its_anions": [{"atom": "O", "its_metals_(and_how_many_O_each_has)": "Ga at 1.91 Å (5 O), In at 2.17 Å (6 O), In at 2.21 Å (6 O), Zn at 2.34 Å (5 O)", "Bader_charge_e": -1.34}], "from_the_chosen_site_Å": 7.83, "film's_change": {"furthest_move": "O by 0.97 Å", "move_over_0.5_Å": "1 O", "bonds_made": "1 Zn–O"}, "atoms_within_3.5_Å_xyz": "O 0.00 0.00 0.00; Ga -0.71 -1.38 -1.12; In 1.60 0.37 1.42; In -1.49 -0.24 1.62; Zn 1.41 0.63 -1.76; Ga -1.65 1.47 -1.01; O -1.44 -2.11 0.50; O 0.65 -1.08 -2.37; O -1.87 1.73 0.87; O -2.22 -0.23 -1.57; O -0.12 2.02 -1.84; O 2.78 0.37 -0.27; O 0.15 0.11 2.91; O 1.23 2.56 0.80; O 1.87 -1.83 1.97; Ga 0.69 3.25 -0.80", "its_own_atoms'_wavenumbers_cm⁻¹": [581, 426, 340], "highest_filled_Kohn–Sham_level,_where_it's_over_the_valence_edge_and_lies_at_the_defect,_from_the_conduction_edge_eV": {"r²SCAN": -0.84, "HSE06": -1.9, "DD-PBE0": -3.42, "HISS": -2.74, "HSE06, relaxed": -1.92}, "formation_energy_eV": {"r²SCAN": -0.9, "HSE06": -0.97, "DD-PBE0": -2.19, "HISS": -1.62, "HSE06, relaxed": -1.04}, "of_which_the_images'_correction_in_r²SCAN_eV": 0.63, "to_add_for_a_free_energy_eV": {"against": "0.2 bar of O₂"}}], "between_the_charges'_forms_in_r²SCAN_Å": {"0 and −1": 4.8, "0 and −2": 4.9, "−1 and −2": 0.1}, "levels_from_the_conduction_edge_eV": {"(0/−2)": {"r²SCAN": -0.83, "HSE06": -0.93, "DD-PBE0": -1.55, "HISS": -1.23, "HSE06, relaxed": -0.96}, "(0/−1)": {"r²SCAN": -0.75, "HSE06": -0.56, "DD-PBE0": -1.16, "HISS": -0.81, "HSE06, relaxed": -0.6}, "(−1/−2)": {"r²SCAN": -0.91, "HSE06": -1.29, "DD-PBE0": -1.93, "HISS": -1.66, "HSE06, relaxed": -1.31}}, "those_levels_over_the_valence_edge_eV": {"(0/−2)": {"r²SCAN": 0.62, "HSE06": 1.64, "DD-PBE0": 2.55, "HISS": 2.17, "HSE06, relaxed": 1.68}, "(0/−1)": {"r²SCAN": 0.7, "HSE06": 2.01, "DD-PBE0": 2.94, "HISS": 2.59, "HSE06, relaxed": 2.03}, "(−1/−2)": {"r²SCAN": 0.53, "HSE06": 1.28, "DD-PBE0": 2.17, "HISS": 1.74, "HSE06, relaxed": 1.33}}, "correlation_energy_U,_the_second_electron's_level_less_the_first's_eV": {"r²SCAN": -0.17, "HSE06": -0.73, "DD-PBE0": -0.77, "HISS": -0.85, "HSE06, relaxed": -0.71}, "stablest_of_these_charges_at_the_conduction_edge,_before_any_hop": {"r²SCAN": "−2", "HSE06": "−2", "DD-PBE0": "−2", "HISS": "−2", "HSE06, relaxed": "−2"}, "those_methods_agree_on_it": true, "note_on_the_runs": "A run of rough relaxations has up to four, with the time of all and the steps of the longest.", "run_times": ["rough r²SCAN relaxations of a search, in our DFT code, 34 runs (168 to 169 atoms): 171 to 1,851 s each on 4 vCPUs (AMD EPYC, Intel Xeon).", "relaxations with a learned potential, and not DFT, 2 runs (169 atoms): 5 to 7 s each on one shared H100.", "r²SCAN relaxation and single point, in our DFT code, 4 runs (168 to 169 atoms): 246 to 828 s each on 8 vCPUs (Intel Xeon).", "single points in HSE06, DD-PBE0, HISS, with the search for lower states, in our DFT code, 3 runs (169 atoms): 53 to 122 s each on one H100.", "HSE06 relaxation and single point, in our DFT code, 5 runs (168 to 169 atoms): 25 to 61 s each on one H100.", "r²SCAN force constants by finite differences, in our DFT code, 3 runs (168 to 169 atoms): 318 to 1,162 s each on 8 vCPUs (AMD EPYC, Intel Xeon).", "the molecule O₂ in each method, in our DFT code (2 atoms): 75 s on one H200.", "rough r²SCAN relaxations of a search, in our DFT code (168 atoms): 63 s on 8 vCPUs (AMD EPYC).", "single points in HSE06, DD-PBE0, HISS, with the search for lower states, in our DFT code (168 atoms): 61 s on one H200.", "single points in r²SCAN, HSE06, DD-PBE0, HISS, with the search for lower states, in our DFT code (168 atoms): 139 s on one H200.", "single points in HSE06, with the search for lower states, in our DFT code (168 atoms): 41 s on one H200."]}